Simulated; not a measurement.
{"formula": "Sc5Ga2Ge2", "space_group": "Cmce", "property": "electric field gradients and quadrupole couplings", "method": {"name": "r²SCAN", "program": "dft", "known_error": "In our tests on 74 crystals, 83 quadrupole couplings of various elements lay typically 10% from the measured ones, and within 25% four times in five, though small ones can be far off."}, "notes": ["The gradients are for atoms at rest. Vzz is the tensor's principal value of largest size. A coupling is the size of eQVzz/h, for the isotope's tabulated quadrupole moment Q (Stone, IAEA, INDC(NDS)-0833, 2021). A site's number counts its element's sites in the structure's order."], "caution": "Some of these results are doubtful; see the notes after them.", "values": {"sites": {"Sc1": {"Vzz_1e21_V_per_m2": -0.29, "asymmetry": 0.23, "isotope": "45Sc", "quadrupole_coupling_size_MHz": 1.54, "highest_NQR_line_MHz": 0.328}, "Sc2": {"Vzz_1e21_V_per_m2": 2.28, "asymmetry": 0.44, "isotope": "45Sc", "quadrupole_coupling_size_MHz": 12.1, "highest_NQR_line_MHz": 2.55}, "Ga": {"Vzz_1e21_V_per_m2": 3.44, "asymmetry": 0.56, "Vzz_axis": "towards a neighbouring Ga", "isotope": "69Ga", "quadrupole_coupling_size_MHz": 14.2, "highest_NQR_line_MHz": 7.48}, "Ge": {"Vzz_1e21_V_per_m2": 7.17, "asymmetry": 0.27, "isotope": "73Ge", "quadrupole_coupling_size_MHz": 34.0, "highest_NQR_line_MHz": 5.63}}}, "structure": {"cell": {"a": 13.943, "b": 7.274, "c": 7.185}, "sites": [["Sc", "4a", 0, 0, 0], ["Sc", "16g", 0.1401, 0.1743, 0.3285], ["Ga", "8f", 0, 0.1239, 0.6237], ["Ge", "8d", 0.2046, 0, 0]], "relaxed_in": "r²SCAN", "starting_structure": "a guess, made by putting other elements into a known structure and scaling its cell"}, "ground_state": {"method": "r²SCAN", "program": "dft", "energy_above_hull_meV_per_atom": 43, "magnetic_order": "none"}, "notes_on_the_results": {"notes": ["By Löwdin's projections, Ga's p orbital along the axis of Vzz holds 0.83 electrons, and the two across it 1.01 each on average. These counts move charge from anions to cations, so they compare only between sites with like neighbours, and to about 0.03 electron. In our tests an imbalance of under 0.2 electron followed the gradient poorly.", "At Sc1, Sc2 and Ge, a coarser mesh of k-points may change the gradient by up to a quarter, or by 0.04 × 10²¹ V/m² where it is small."]}, "run_times": {"this_property": ["r²SCAN single point with electric field gradients, 2 runs (18 atoms): 24 s (256 k-points) and 59 s (560 k-points) on 16 vCPUs (Intel Xeon).", "r²SCAN single point (18 atoms, 256 k-points): 35 s on 16 vCPUs (Intel Xeon).", "Together these used 31 vCPU-minutes."]}}